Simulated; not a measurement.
{"formula": "Nd2MgRuO6", "space_group": "P2_1/c", "property": "band gap and magnetic moments under pressure", "method": {"name": "r²SCAN, from cells of slightly less and more volume with the shape and atoms relaxed, at 0 K", "program": "our DFT code", "known_error": "In our tests of r²SCAN on nine mostly stiff crystals without moments, the gap's dE/d ln V was on average 1.0 eV from the measured one and its dE/dP 7 meV per GPa, though a soft crystal's error per GPa can be many times that, and those tests say nothing of a magnet's slopes; none of those tests used our PAW files with 4f in the core."}, "notes": ["The remaining notes are on the crystal's structure and ground state.", "Nd is calculated as trivalent, with its 4f electrons held in the core, so their moment and levels are left out. Its PAW file is pslibrary's, regenerated with an added f projector that was set by agreement with VASP.", "r²SCAN can choose the wrong magnetic order, or give one to a crystal that really has none."], "caution": "Some of these results are doubtful; see the notes after them.", "values": {"gap_slope_with_pressure_meV_per_GPa": null, "gap_slope_with_log_volume_eV": null, "least_direct_gap_slope_with_log_volume_eV": null, "log_moment_slope_with_log_volume": 0.08, "hydrostatic_bulk_modulus_GPa": 165}, "structure": {"cell": {"a": 5.47, "b": 5.692, "c": 9.437, "beta": 124.7}, "sites": [["Nd", "4e", 0.267, 0.0626, 0.7509], ["Mg", "2a", 0, 0, 0], ["Ru", "2d", 0.5, 0, 0.5], ["O", "4e", 0.1612, 0.0222, 0.2547], ["O", "4e", 0.2488, 0.6984, 0.0451], ["O", "4e", 0.3524, 0.2057, 0.0512]], "relaxed_in": "r²SCAN", "starting_structure": "a calculated one from the Open Quantum Materials Database"}, "ground_state": {"method": "r²SCAN", "program": "our DFT code", "energy_above_hull_meV_per_atom": 0, "band_gap_eV": 0.44, "magnetic_order_without_4f_moments": "ferromagnetic", "kind_of_order_is_decided_in_this_method": false}, "notes_on_the_results": {"notes": ["With 2% less and more volume (steps of 0.02 in ln V), and the shape and atoms relaxed, in the same magnetic order, the pressure changes by +3.43 and −3.18 GPa, which is a bulk modulus of 165 GPa. Each 1% of volume changes a by 0.21%, b by 0.61% and c by 0.16%, and the angles too.", "The r²SCAN gap changes by −27 meV when squeezed and by −10 meV when stretched. Those make no single slope. The squeezed side alone gives a dE/d ln V of 1.36 eV and the stretched side −0.48, and neither counts as a result.", "The least direct gap changes by −14 meV when squeezed and by +23 meV when stretched. Those make no single slope. The squeezed side alone gives a dE/d ln V of 0.70 eV and the stretched side 1.17, and neither counts as a result.", "The integral of the spin density's size, which is 0.21 μB per atom, changes by −0.11% when squeezed and by +0.20% when stretched, so d ln m/d ln V is 0.08. The net moment doesn't change.", "The remaining notes are on the crystal's structure and ground state.", "The magnetic order is undecided, since the lowest states are too close to rank with confidence.", "Without a U, the gap in r²SCAN of a compound with moments on an open d shell can be several times too narrow.", "The ground state leaves out spin–orbit coupling, which is strong on Ru, and can change or remove the moments, and with them the order and any gap."]}, "run_times": {"this_property": ["Our DFT code, r²SCAN relaxation in a fixed cell, 9 runs (20 atoms, 160 k-points, spin-polarised): from 34 s (3 steps) to 80 s (7 steps) on 16 vCPUs (AMD EPYC), summing to 7.9 min.", "Our DFT code, r²SCAN single point with band energies, 3 runs (20 atoms, 160 k-points, spin-polarised): from 22 s (bands at 62 k-points) to 27 s (bands at 61 k-points) on 16 vCPUs (AMD EPYC), summing to 72 s.", "Together these used 2.4 vCPU-hours."]}}